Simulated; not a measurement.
{"formula": "V3Te4Se2", "space_group": "C2/m", "property": "magnetocrystalline anisotropy and orbital moments", "method": {"name": "r²SCAN with spin–orbit coupling, in the projected form, by second variation, summed by tetrahedra, without the spins' canting", "program": "dft", "known_error": "On 20 ferromagnetic metals in our tests, given their measured structures and orders, it had the measured easy direction for 16 and the anisotropy constant within a factor of two for 10, but another order can reverse its sign. r²SCAN has no unique form for spins that can tilt. On 60 random magnets with small cells, in the DFT code but with smearing, older PAW data and coarser k-meshes, the spin–orbit part in its multicollinear form, which we trust less, differed from the projected form's by a median of 21%, and had the other sign for 6."}, "notes": ["The anisotropy field is 2K/M, the magnetic hardness is √(K/μ₀M²), and the bound on the energy product is for a coercivity as large as that field.", "The anisotropy is for 0 K, and includes the dipolar energy. We haven't tested the orbital moments against measurements.", "An element's sites are numbered as they come in the structure.", "The remaining notes are on the crystal's structure and ground state.", "Without a U, r²SCAN+rVV10 can turn an insulating sulfide or selenide with moments into a metal, as r²SCAN did GaV₄S₈ in our tests, though most such metals had no gap in HSE06 either.", "r²SCAN+rVV10 can give a metal moments that are too large, or that the real one lacks, and can choose the wrong order.", "r²SCAN's large moments on V made several metals' volumes over 5% too large in our tests."], "caution": "The crystal's structure or ground state is in some doubt; see the notes after the results.", "values": {"anisotropy_constant_MJ_per_m3": 0.44, "anisotropy_energy_meV_per_magnetic_atom": 0.2, "easy_axis": "[203]", "hard_axis": "[1 0 −2]", "direction_is_clear_of_the_k_point_error": true, "anisotropy_field_T": 4.6, "magnetic_hardness_parameter": 3.1, "bound_on_the_energy_product_kJ_per_m3": 11, "spin_magnetisation_T": 0.24, "orbital_moments_μB": {"spins along [203]": {"V1": -0.006, "V2": -0.03, "Te1": -0.011, "Te2": 0.013, "Se": 0.002}, "spins along b": {"V1": -0.009, "V2": -0.009, "Te1": -0.006, "Te2": 0.014, "Se": 0.006}}}, "structure": {"cell": {"a": 14.376, "b": 3.684, "c": 8.616, "beta": 105.41}, "sites": [["V", "2a", 0, 0, 0], ["V", "4i", 0.3606, 0, 0.7036], ["Te", "4i", 0.2913, 0, 0.3713], ["Te", "4i", 0.3598, 0, 0.0028], ["Se", "4i", 0.027, 0, 0.3031]], "relaxed_in": "r²SCAN+rVV10", "starting_structure": "a calculated one, made by putting other elements into a structure from the Materials Project or the Crystallography Open Database and relaxing it with the learned potential PET-OMat"}, "ground_state": {"method": "r²SCAN+rVV10", "program": "dft", "energy_above_hull_meV_per_atom": 95, "magnetic_order": "ferromagnetic", "kind_of_order_is_decided_in_this_method": false}, "notes_on_the_results": {"notes": ["Spin–orbit coupling is added to the collinear state by second variation. In r²SCAN the spin moments within atomic spheres are V1 1.72, V2 1.55, Te1 −0.10, Te2 −0.15, Se −0.13 μB.", "The easiest direction is [203]. Spins along b cost 0.201 meV per magnetic atom more, and along [1 0 −2], the hardest, 1.193. The barrier between the first two is K = 0.44 MJ/m³, to within about 0.10 from the k-points and how they are summed.", "In meV per magnetic atom, the energy along b less that along [203] is made of +0.202 from spin–orbit coupling in second variation with smearing, +0.000 from removing the smearing and −0.001 from the dipolar fields between the atoms (without a sample's shape). Half the change in each element's spin–orbit energy is V +0.021, Te +0.334, Se −0.003. That splits what two elements cause together equally between them, and would add up to the first part if second order were exact. Here the shares add up to +0.353, which is far from it, so they are at best a rough guide to which element causes the anisotropy.", "Orbital moments are means over a site's atoms, projected on orthogonalised (Löwdin) atomic orbitals, in second variation, and positive where parallel to the atom's spin.", "The dipolar part is summed over the spin density of the run without spin–orbit coupling. It leaves out each atom's field on itself, taking an atom to be all the points that lie nearest to it.", "In its projected form, r²SCAN sees the spin density only along the direction that is being tested, so a tilt of the spins away from that direction has no exchange field. Symmetry lets the spins cant when they lie along some of these directions. The projected form leaves out the energy of that canting, which can exceed the whole anisotropy, and reverse its sign.", "The finest k-mesh has 6,075 points. The directions' energies are summed on it by tetrahedra, which have no smearing but converge more slowly with the k-mesh. The density, the spin and orbital moments and the elements' shares have a Gaussian smearing of 0.1 eV. The PAW data and the cutoff, of 495 eV, are the defaults of the DFT code.", "The remaining notes are on the crystal's structure and ground state.", "The magnetic order is undecided, since the lowest states are too close to rank with confidence."]}, "run_times": {"this_property": ["r²SCAN single point (9 atoms, 225 k-points, spin-polarised): 29 s on 8 vCPUs (Intel Xeon).", "NumPy and SciPy, dipolar sum over the spin density: 6 s on 8 vCPUs (Intel Xeon).", "r²SCAN single point with force-theorem magnetic anisotropy, continued from the converged state, 2 runs (9 atoms, 225 k-points, spin-polarised): 4.3 min (1,800-point k-mesh for the non-self-consistent bands) and 9.8 min (6,075-point k-mesh for the non-self-consistent bands) on 8 vCPUs (Intel Xeon).", "Together these used 2.0 vCPU-hours."]}}